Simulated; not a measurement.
{"formula": "Dy2O2Te", "space_group": "I4/mmm", "property": "large polarons", "method": {"name": "r²SCAN, by Fröhlich's model and Feynman's solution of it, from the band masses, the Born charges and the vibrations at Γ", "program": "our DFT code", "known_error": "In our tests on six simple semiconductors and halides, the electrons' coupling lay within 20% of the value that follows from measurements in five (listed by Devreese, arXiv:cond-mat/0004497) and was half of it in CuCl (whose measured phonon we took from memory), and holes, edges of d or f bands and compounds of Pb, Bi or Po weren't tested; none of those tests used our PAW files with 4f in the core."}, "notes": ["Spin–orbit coupling is left out. Where an edge is made of the levels of Te, other than s levels, it can change that carrier's mass severalfold, and the other values change with the mass.", "With 4f held in the core, the band edges are those of the other electrons, and the real crystal may have a 4f level between them.", "Masses are in electron masses, at the polar phonons' energy from each band edge, and α is the Fröhlich coupling. The model leaves out short-range forces, which can trap a carrier whatever its α.", "Here k is in the reciprocal vectors of the cell that is given.", "The remaining notes are on the crystal's structure and ground state.", "A real form can lie above another if it is made at high pressure or temperature. DFT can also misrank two forms, as r²SCAN puts rutile above anatase, and hcp Co above bcc.", "Dy is calculated as trivalent, with its 4f electrons held in the core, so their moment and levels are left out. Its PAW file is pslibrary's, regenerated with an added f projector that was set by agreement with VASP.", "The gap in r²SCAN is typically 20 to 30% too narrow, by our tests.", "The ground state's values with spin–orbit coupling are our DFT code's without it, plus the changes that VASP finds in r²SCAN, since our DFT code can't add it with our PAW files that hold 4f electrons in the core."], "caution": "Some of these results are doubtful; see the notes after them.", "values": {"electron_frohlich_coupling": null, "electron_polaron_binding_meV": null, "electron_polaron_mass_m_e": null, "hole_frohlich_coupling": 2.07, "hole_polaron_binding_meV": 69, "hole_polaron_mass_m_e": 0.87, "mean_longitudinal_polar_phonon_meV": 32}, "structure": {"cell": {"a": 3.911, "c": 12.439}, "sites": [["Dy", "4e", 0, 0, 0.3372], ["O", "4d", 0, 0.5, 0.25], ["Te", "2a", 0, 0, 0]], "relaxed_in": "r²SCAN", "starting_structure": "a measured one from the Crystallography Open Database"}, "ground_state": {"method": "r²SCAN", "program": "our DFT code", "energy_above_hull_meV_per_atom": 8, "magnetic_order_without_4f_moments": "none"}, "notes_on_the_results": {"notes": ["ε∞ is 6.35 and ε₀ is 22.2, and 1/ε∞ − 1/ε₀, as a mean over directions, is 0.111. The longitudinal polar modes that screen most lie between 11 and 67 meV. One mean stands for them only roughly.", "Electrons, at the zone-boundary point k = (0.5, 0.5, 0): the conductivity mass is 1.8, and α uses ⟨√m⟩² = 2.8. Summed over the polar modes, α is 4.08, and with a mean phonon of 33 meV the length √(ħ/2mω) is 6.4 Å. The polaron is bound by 143 meV, and its mass is 10. With the band's anisotropy, the coupling is taken to add to the polaron's mass as α = 5.75 would in a round band. By direction and band, the masses run from about 1.1 to 54 or more, so one mass stands for them only roughly. The polaron's mass is unsure, since at so strong a coupling it rises steeply with any error in α, and the carrier may trap itself. None of these numbers for the electrons counts as a value, since in some directions their band turns back short of the energy at which its mass is fitted, which can make the conductivity mass several times too light.", "Holes, at a point near k = (0.42, 0, 0.01): the conductivity mass is 0.44, and α uses ⟨√m⟩² = 0.71. Summed over the polar modes, α is 2.07, and with a mean phonon of 33 meV the length √(ħ/2mω) is 12.9 Å. The polaron is bound by 69.5 meV, and its mass is 0.87. With the band's anisotropy, the coupling is taken to add to the polaron's mass as α = 3.24 would in a round band. By direction and band, the masses run from about 0.16 to 3.1 or more, so one mass stands for them only roughly.", "With so narrow a calculated gap, ε∞ and a light band's mass can be far off, and the polarons' values with them.", "The remaining notes are on the crystal's structure and ground state.", "The crystal lies 8 meV per atom above another structure of this formula, one from our own calculations in space group Pnma."]}, "run_times": {"this_property": ["Our DFT code, r²SCAN DFPT Γ-point phonons, permittivity and Born charges with their ground state (5 atoms, 147 k-points, 256-point k-mesh for the field's response in a reduced basis, 1,440-point k-mesh for the sum of the electric susceptibility): 3.3 min on 4 vCPUs (AMD EPYC).", "Our DFT code, r²SCAN single point with band energies, 3 runs (5 atoms, 100 k-points): from 5 s (bands at 1 k-point) to 10 s (bands at 197 k-points) on 4 vCPUs (AMD EPYC), summing to 21 s.", "Together these used 15 vCPU-minutes."]}}